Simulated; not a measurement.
{"formula": "Ba2Pd6ZnSn", "space_group": "C2/m", "property": "plasma frequency and Fermi velocity", "method": {"name": "r²SCAN", "program": "The DFT code and BoltzTraP2 26.3.1", "known_error": "In our tests on 28 metals, its plasma frequencies missed the measured ones by 13% in the median and were mostly too high, most of all in the magnets Fe and FeSn, at 1.7 and 2.6 times the measured."}, "notes": ["BoltzTraP2 interpolated the bands from 694 irreducible k-points. The sums over the Fermi surface are at 300 K, without spin–orbit coupling. The plasma frequency is Drude's, unscreened. All electrons are taken to have one mean free path λ, which isn't calculated. Correlations that make electrons heavier are left out."], "values": {"plasma_frequency_eV": 3.01, "rms_fermi_velocity_1e5_m_per_s": 5.2, "resistivity_times_mean_free_path_1e-16_ohm_m2": 29.2, "lowest_plasma_frequency_eV": 2.49, "highest_plasma_frequency_eV": 3.36, "resistivity_times_mean_free_path_along_best_axis_1e-16_ohm_m2": 23.7, "resistivity_times_mean_free_path_along_worst_axis_1e-16_ohm_m2": 40.5}, "structure": {"cell": {"a": 12.547, "b": 5.684, "c": 8.616, "beta": 132.14}, "sites": [["Ba", "4i", 0.2588, 0, 0.7127], ["Pd", "4i", 0.247, 0, 0.1022], ["Pd", "8j", 0.0214, 0.2422, 0.772], ["Zn", "2a", 0, 0, 0], ["Sn", "2d", 0, 0.5, 0.5]], "relaxed_in": "r²SCAN", "starting_structure": "a calculated one from the Alexandria database"}, "ground_state": {"method": "r²SCAN", "program": "dft", "energy_above_hull_meV_per_atom": 64, "magnetic_order": "none"}, "notes_on_the_results": {"notes": ["The plasma frequency is 3.36 eV at 19° from the normal to the ab plane, 3.11 along b and 2.49 at 19° from a, with a root mean square of 3.01. On their own k-mesh, these sums have 0.29 states per eV and atom at the Fermi level.", "The resistivity times λ is 23.7 × 10⁻¹⁶ Ω m² at 18° from the normal to the ab plane, 28.0 along b and 40.5 at 18° from a, with a harmonic mean of 29.2."]}, "run_times": {"this_property": ["r²SCAN single point with band energies, 5 runs (10 atoms, 200 k-points): from 13 s (bands at 106 k-points) to 27 s (bands at 694 k-points) on 16 vCPUs, summing to 1.8 min.", "BoltzTraP2, band interpolation and Boltzmann transport, 3 runs (10 atoms, 4 bands): from 3 s (106 irreducible k-points) to 5 s (694 irreducible k-points) on 4 vCPUs (AMD EPYC), summing to 11 s.", "Together these used 29 vCPU-minutes."]}}